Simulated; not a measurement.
{"formula": "Sr2CrSbO6", "space_group": "C2/m", "property": "vacancy", "of": {"defect": "O vacancy", "site": ["O", "4i", 0.2514, 0, 0.1993], "charge": 0}, "method": {"name": "r²SCAN+U (U = 1 eV on Cr) supercell, relaxed in a fixed cell", "program": "dft", "known_error": ""}, "notes": ["It is in an antiferromagnetic supercell of 80 atoms that repeats every 11.1 Å.", "With a U, the energy of elemental O has a shift that is fitted to measured formation enthalpies.", "In the compound the chemical potential of O is at most its element's, and wherever it is lower, the vacancy costs less by as much.", "Only the neutral defect was calculated, though in a crystal with a gap a charged one may cost less.", "An element's sites are numbered in the order in which the structure lists them.", "The values leave out spin–orbit coupling.", "The remaining notes are on the crystal's structure and ground state.", "In our tests on oxides, the gap in r²SCAN with a U missed measured ones by 0.5 eV on average, and was about as often too wide as too narrow.", "r²SCAN+U can choose the wrong magnetic order, or give one to a crystal that really has none."], "caution": "Some of these results are doubtful; see the notes after them.", "values": {"formation_energy_with_its_atom_put_in_its_element_eV": 4.45, "element_as": "O₂'s fitted energy", "change_of_net_moment_muB": 0.0}, "structure": {"cell": {"a": 9.649, "b": 5.564, "c": 5.608, "beta": 125.55}, "sites": [["Sr", "4i", 0.2503, 0, 0.7477], ["Cr", "2a", 0, 0, 0], ["Sb", "2d", 0, 0.5, 0.5], ["O", "4i", 0.2514, 0, 0.1993], ["O", "8j", 0.0275, 0.251, 0.2793]], "relaxed_in": "r²SCAN+U (U = 1 eV on Cr)", "starting_structure": "a calculated one from the Materials Project"}, "ground_state": {"method": "r²SCAN+U", "program": "dft", "energy_above_hull_meV_per_atom": 0, "magnetic_order": "antiferromagnetic"}, "notes_on_the_results": {"notes": ["Of the sites that DFT relaxed, the cheapest is O1.", "Relaxing moves the nearest atoms: 1 Sb by 0.17 Å inwards; 1 Cr by 0.07 Å outwards.", "The crystal's gap in r²SCAN+U is 2.07 eV, and the vacancy leaves 2.0 electrons in it, about 0.4 eV above the valence band.", "Taken as a simple anion's, the vacancy frees two electrons. A U can hold them on single atoms, so relaxations were started with them on chosen atoms, and with none chosen. In the lowest, no single atom with a U takes up much of them. Every start ended in that state. Other placements may be lower.", "A learned potential (PET-OMat) gave DFT its first guesses, and found no other low minimum by pushing the atoms around this vacancy. Also relaxed: O2, 0.03 eV higher (its largest move is O's 0.20 Å and its highest filled level lies about 0.6 eV above the valence band); another O2, 0.03 eV higher (its largest move is O's 0.18 Å and its highest filled level lies about 0.5 eV above the valence band)."]}, "run_times": {"this_property": ["The learned potential PET-OMat, relaxations of a supercell with a vacancy (79 atoms, 3 defect positions): 93 s on 16 vCPUs (AMD EPYC).", "r²SCAN+U relaxation in a fixed cell, 10 runs (9 k-points, spin-polarised): from 84 s (80 atoms, 5 steps) to 2.7 min (79 atoms, 6 steps) on 16 vCPUs (AMD EPYC), summing to 21 min.", "r²SCAN+U single point, 6 runs (spin-polarised): from 10 s (20 atoms, 36 k-points) to 95 s (79 atoms, 16 k-points) on 16 vCPUs, summing to 6.4 min.", "Together these used 7.8 vCPU-hours.", "Its runs, timed or not, include those on the perfect crystal, but not any shared ones behind its element's energy."]}}